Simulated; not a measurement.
{"formula": "U(PO4)Cl", "space_group": "Cmcm", "property": "orbital make-up of the electronic states", "method": {"name": "r²SCAN+U (U = 1 eV on uranium), with Löwdin's projections of the states", "program": "dft", "known_error": "We haven't tested it with a U on an f shell, and without a U another choice of orbitals often changes a share by 10 to 60% of itself, and typically moves a centre by 0.1 eV, or by 0.3 for an early metal's d and 0.7 for a metal's p."}, "notes": ["The DFT code projects the states on free atoms' orbitals, made orthogonal by Löwdin's method, and our own script averages over energy, so counts and shares are approximate.", "A shell's centre is the mean energy of the middle 80% of its filled states, over all its element's atoms, and its marks are the means around their 10% and 90% points. Its count includes its share of the bonds, so a formally empty shell has one too.", "What a shell has below the lowest energy that is counted, as in the 2s bands of N, O and F, is left out, so its count can be short.", "Energies are from the valence-band top, and states are counted down to −12 eV. A shell may have gaps between its marks, so its centre is a mean and needn't be a level. Weight in a distant band can pull a mark far out, and the centre too.", "The U lowers the filled states of the shell that it acts on and raises the empty ones, so these figures depend on its size.", "In reality the 5f states of U are much changed by spin–orbit coupling and by correlation, which are left out, so their figures are only a rough guide.", "The shares of the highest filled and the lowest empty state are means over any states that are degenerate with them. Those within 0.3 eV can differ, since a flatter band nearby can outweigh that state.", "The rest of the states lies in shells that aren't named, such as most elements' outer s, or in no orbital, as between the atoms. Most metals' empty p shells aren't projected on, so their neighbours' counts and shares take in part of that weight.", "The d shell of U is wide enough to take in part of the neighbours' states, so its weight in the filled states can be too high.", "The remaining notes are on the crystal's structure and ground state.", "The ground state's moments on uranium are the spins alone, without the orbital moments that spin–orbit coupling brings. The real moments on uranium, and their order, may be quite different, or they may vanish.", "In our tests on UO₂, CeO₂ and CeF₃, the gap in r²SCAN+U was about 1 to 3 eV too narrow (against the measured gaps in Chen and Kaltsoyannis, J. Phys. Chem. C 126, 11426, 2022; Lukens et al., Chemical Science, 2023; and Itoh et al., Journal of Luminescence, 2009).", "With spin–orbit coupling a gap in r²SCAN+U is usually too narrow, so it needn't be nearer the real one than the gap without.", "r²SCAN+U can choose the wrong magnetic order, or give one to a crystal that really has none."], "caution": "The crystal's structure or ground state is in some doubt; see the notes after the results.", "structure": {"cell": {"a": 5.257, "b": 11.809, "c": 7.02}, "sites": [["U", "4c", 0, 0.0933, 0.25], ["P", "4c", 0, 0.8127, 0.25], ["O", "8f", 0, 0.1046, 0.5775], ["O", "8g", 0.2381, 0.7402, 0.25], ["Cl", "4c", 0, 0.5059, 0.25]], "relaxed_in": "r²SCAN+U (U = 1 eV on uranium)", "starting_structure": "a calculated one from the Open Quantum Materials Database"}, "values": {"filled_shells": {"U 6d": {"electrons_per_atom": 1.4, "centre_eV": -4.85, "lower_mark_eV": -7.9, "upper_mark_eV": -2.4}, "U 5f": {"electrons_per_atom": 2.6, "centre_eV": -0.97, "lower_mark_eV": -4.4, "upper_mark_eV": -0.1}, "P 3p": {"electrons_per_atom": 1.0, "centre_eV": -6.62, "lower_mark_eV": -7.3, "upper_mark_eV": -4.3}, "O 2p": {"electrons_per_atom": 4.9, "centre_eV": -4.29, "lower_mark_eV": -7.4, "upper_mark_eV": -2.1}, "Cl 3p": {"electrons_per_atom": 5.4, "centre_eV": -2.16, "lower_mark_eV": -3.8, "upper_mark_eV": -1.3}}, "shares_within_0.3_eV_of_the_valence_band_top_percent": {"U 5f": 85, "O 2p": 8, "Cl 3p": 5, "U 6d": 1, "the rest": 1}, "shares_within_0.3_eV_of_the_conduction_band_bottom_percent": {"U 5f": 91, "O 2p": 4, "Cl 3p": 2, "U 6d": 1, "the rest": 2}, "shares_of_the_highest_filled_state_percent": {"U 5f": 75, "O 2p": 13, "Cl 3p": 9, "U 6d": 1, "the rest": 1}, "shares_of_the_lowest_empty_state_percent": {"U 5f": 93, "O 2p": 3, "U 6d": 2, "the rest": 3}, "other_spins_edge_below_the_valence_band_top_eV": 1.0, "other_spins_edge_above_the_conduction_band_bottom_eV": 0.96, "top_and_bottom_have_opposite_spins": false}, "ground_state": {"method": "r²SCAN+U", "program": "dft", "energy_above_hull_meV_per_atom": 0, "magnetic_order": "ferromagnetic", "kind_of_order_is_decided_in_this_method": false}, "notes_on_the_results": {"notes": ["The remaining notes are on the crystal's structure and ground state.", "The magnetic order is undecided, since the lowest states are too close to rank with confidence.", "The gap depends on the order: in r²SCAN+U and on the same k-points, another state, with opposed spins and no net moment, has a gap that is 0.14 eV wider.", "An order of the f orbitals strains the crystal by up to 1.1% and shifts atoms by up to 0.06 Å, which is averaged out in the structure that is given.", "The electrons with a U may settle in several states, and this is the lowest that a search found in this cell. An order of f orbitals can distort a crystal far more here than it really does."]}, "run_times": {"this_property": ["r²SCAN+U single point with density of states (14 atoms, 100 k-points, 1,152-point k-mesh for the density of states, spin-polarised): 63 s on 16 vCPUs (AMD EPYC)."]}}